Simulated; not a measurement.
{"film": "amorphous In–Ga–Zn oxide (In:Ga:Zn = 1:1:2)", "defect": "one H in an oxygen vacancy", "method": "Plane-wave PAW DFT in VASP 6.6.1, with the potentials In_d, Ga_d_GW, Zn, O and H, at 450 eV, in a periodic amorphous cell of about 72 metal atoms, made self-consistent at the one k-point (¼, ¼, ¼). Each run begins with a rough one in PBEsol, which in a charged cell gives a BRMIX warning, as it starts from neutral atoms. Every run is a single point at a structure that r²SCAN relaxed in our DFT code, in a cell that a learned potential had quenched. A defect's structure is a minimum from a search about one site. It needn't be the lowest there, nor its charge the stable one. The cell has one defect for about 100 O, and a uniform background cancels any charge. Its O are matched to the perfect film's by the least movement, which also names any vacant site, and a distance from the defect is from the nearest of that site and its H. r²SCAN and LAK are meta-GGAs, and HSE06 is a screened hybrid. A shift is a core electron's binding energy, as XPS sees it, less its element's mean in the perfect cell. An initial-state shift has no hole, and is that of the depth of r²SCAN's 1s level, for the metals too. A shift with the hole comes from the cost in total energy of taking an electron from one atom's O 1s, In 3d, Ga 2p or Zn 2p shell and out of the cell, while the valence electrons relax, without spin, and the atoms and the other core electrons are held. That cost less the 1s level's depth is set against its mean over eight O, or two atoms of that metal, drawn at random from the perfect cell, and the difference is added to the initial-state shift. A defect's cell is aligned with the perfect one on the levels of the half of the atoms that lie furthest from the defect. The atoms described are any hydroxyl's O, the nearest metal to any H on metal and, where electrons are trapped, the nearby metal or pair of metals whose spheres gain most s electrons in r²SCAN. Beside an H, those must also match the metals that hold the electrons in our DFT code. If that leaves no O or no metal, the most changed one is added, which is that within 4 Å whose 1s level the defect moves most, up or down. In, Ga and Zn count as bonded to O within 2.65, 2.35 and 2.5 Å, and to H within 2.45, 2.2 and 2.25, and H to O within 1.3.", "film's_making": "The film is modelled by 8 cubic, periodic and stoichiometric cells of 162 atoms, with no surface and no hydrogen of their own. A learned potential cooled each from a melt, at 30 K/ps from 1,900 to 700 K, at no pressure. Most compositions were cooled more slowly, but those like this one then tend to crystallise. r²SCAN relaxed the cells to zero pressure, though a cube keeps a shear stress of about 1 GPa, and aged them: it put a vacancy (neutral, and +2) or a proton at each O, or a hydride beside each metal atom, relaxed, undid that and relaxed again, and kept any form that was over 0.04 eV lower with no O–O or metal–metal bond. A wider search can still find lower ones. A sputtered or ALD film isn't made so, and its structure may differ.", "known_errors": "An initial-state shift can have the wrong sign beside a defect: in our first 450 or so defects, r²SCAN's hole added 0.4 to 1.0 eV at a hydroxyl, and took 0.3 to 1.0 eV from a metal with trapped electrons, 0.2 ± 0.1 from a hydride's metal and 0.1 ± 0.2 from an O beside a vacancy. Beside a charged defect that was alone, with no free carriers, the shifts would be roughly 0.2 eV higher for each positive charge and lower for each negative one, which can be 100% of them, and that isn't added. The few drawn atoms leave the zero of the shifts with a hole unsure by about 0.04 eV, or 8% of a shift of 0.5 eV. In five defects' cells, a cutoff of 600 eV or four k-points moved r²SCAN's shifts by at most 0.01 eV, or 2% of their mean size. Between gases, such shifts were within about 5% of those of PySCF with all electrons, though each metal had only two or three gases. No larger cell was tried, and no second code has repeated a film.", "lab_check": "Against hydroxyls' measured O 1s shifts in eight crystalline hydroxides and oxyhydroxides, r²SCAN's were 14% (0.16 eV) off on average, mostly too small, which passes our bar of 25%. LAK's and HSE06's were 12% off. In amorphous InGaZnO₄, ZnGa₂O₄ and ZnAl₂O₄, seven separations of O 1s from a metal's line, less the same in that metal's own oxide, were 92% (0.23 eV) off in r²SCAN, which misses that bar, though the sources themselves scatter by 0.1 to 0.3 eV. The shifts of metal–metal bonds in GaSe and InSe had the right sign and were 33% too small, but are too few for a test. No shift at a vacancy or a hydride was checked.", "series": "XPS shifts: single H atoms in oxygen vacancies in amorphous In–Ga–Zn oxide (In:Ga:Zn = 1:1:2)", "cell": {"name": "cell 5, site 118", "atoms_with_no_defect": "In18 Ga18 Zn36 O90", "side_Å": 12.83, "film's_density_g/cm³": 5.67}, "charge": "−1", "hydrogen_is": "H on metal", "metals_about_the_vacant_site_in_the_perfect_film": "InGaZn", "atoms_within_4_Å_of_the_defect_or_described_below,_by_their_numbers_in_this_cell,_xyz_in_Å": "the vacant site: -0.30 -0.34 0.53; H 161: 0.00 0.00 0.00; Ga 22: -0.76 1.31 0.33; In 0: 0.39 -1.79 -1.00; Zn 61: -1.96 -0.70 2.24; O 128: 0.79 -2.54 1.09; O 145: -1.39 1.37 2.06; O 124: -2.56 1.12 -0.33; O 122: -1.55 -1.40 -2.03; O 89: -2.76 -1.85 0.93; O 111: 0.09 2.94 0.18; O 74: 2.00 1.33 1.82; O 160: 2.28 1.29 -1.49; Zn 41: -2.96 -0.90 -0.89; O 149: -0.64 -0.85 3.62; Ga 23: 2.95 1.17 0.24; Zn 47: 0.79 -2.11 2.98; Zn 70: 2.77 -0.70 -1.79; O 80: 3.73 -0.46 -0.08; Zn 46: 1.15 3.13 1.80; In 1: -0.66 1.33 4.02; O 101: -3.65 0.27 2.42", "about_this_form": ["A wider search in r²SCAN has since found a lower form at this site and charge.", "In r²SCAN this form's highest filled level lies over the conduction edge or within 0.3 eV of it, so in a larger cell the band may take its electrons.", "Its H is bonded as at charge +1, and metals nearby trap the two further electrons. Except in Ga-rich films with no In, such forms nearly always lie over their site's form at +1 in HSE06, even with the Fermi level at the conduction edge."], "atoms": [{"line": "O 1s of atom 145", "is": "the most changed O within 4 Å", "neighbours_(and_how_many_O_each_metal_has)": "Ga at 1.84 Å (3 O), In at 2.09 Å (5 O), Zn at 2.16 Å (4 O), In at 2.39 Å (7 O)", "from_the_defect_Å": 2.54, "in_the_perfect_film": "Ga at 1.87 Å (4 O), In at 2.09 Å (5 O), In at 2.21 Å (7 O), Zn at 2.44 Å (5 O)", "moved_from_there_Å": 0.35, "initial-state_shift_in_r²SCAN_eV": -0.39, "of_which_the_change_from_the_perfect_film_eV": 0.33, "shift_with_the_hole_eV": {"r²SCAN": -0.51, "LAK": -0.52, "HSE06": -0.52}}, {"line": "Ga 2p of atom 22", "is": "the nearest metal to an H on metal", "neighbours": "O at 1.84, 1.85 and 1.92 Å; H at 1.55 Å; nearest metal Ga at 2.99 Å", "from_the_defect_Å": 1.55, "in_the_perfect_film": "O at 1.78, 1.84, 1.87 and 1.93 Å; nearest metal Zn at 2.79 Å", "moved_from_there_Å": 0.12, "initial-state_shift_in_r²SCAN_eV": 0.14, "of_which_the_change_from_the_perfect_film_eV": 0.33, "shift_with_the_hole_eV": {"r²SCAN": -0.16, "LAK": -0.17, "HSE06": -0.22}}, {"line": "In 3d of atom 0", "is": "a metal with a share of the trapped electrons", "neighbours": "O at 2.22, 2.26 and 2.29 Å; H at 2.09 Å; nearest metal Zn at 2.74 Å", "from_the_defect_Å": 2.09, "in_the_perfect_film": "O at 2.05, 2.09, 2.11, 2.14 and 2.20 Å; nearest metal Zn at 2.95 Å", "moved_from_there_Å": 1.18, "s_electrons_gained_in_r²SCAN": 0.21, "initial-state_shift_in_r²SCAN_eV": 0.14, "of_which_the_change_from_the_perfect_film_eV": 0.2, "shift_with_the_hole_eV": {"r²SCAN": -0.51, "LAK": -0.5, "HSE06": -0.59}}], "other_atoms_within_4_Å": {"columns": "the atom (and its neighbours), its distance from the defect in Å, its initial-state shift in r²SCAN, and the change in that from the perfect film, in eV", "rows": ["Zn 61 (4 O, was 5 O) 2.40 0.27 0.40", "O 128 (InGaZn) 2.51 -0.49 -0.16", "O 124 (In2GaZn) 2.81 0.20 -0.06", "O 122 (InGaZn) 2.91 -0.35 -0.08", "O 89 (InGaZn2) 2.92 0.19 -0.06", "O 111 (Ga2Zn) 2.95 -0.02 -0.19", "O 74 (GaZn2) 3.01 -0.30 -0.02", "O 160 (InGaZn) 3.01 -0.43 -0.17", "Zn 41 (4 O) 3.07 -0.08 -0.31", "O 149 (In2Zn2) 3.15 -0.02 0.07", "Ga 23 (4 O) 3.18 -0.46 -0.17", "Zn 47 (4 O) 3.21 -0.44 -0.07", "Zn 70 (3 O, was 4 O) 3.37 0.21 0.08", "O 80 (GaZn2) 3.76 -0.74 -0.22", "Zn 46 (4 O) 3.79 -0.04 0.00", "In 1 (5 O) 3.88 0.26 0.16", "O 101 (In3Zn) 3.89 -0.35 -0.15"]}, "initial-state_shifts_in_r²SCAN_of_the_cell's_89_O": {"mean_change_from_the_perfect_film_of_the_11_within_4_Å_eV": -0.07, "greatest_eV": {"here": 0.74, "at_the_same_sites_in_the_perfect_film": 0.72}, "number_over_+0.8_eV": {"here": 0, "at_the_same_sites_in_the_perfect_film": 0}}, "rough_addition_to_the_shifts_beside_the_defect_if_it_were_alone,_with_no_background_or_free_carriers,_as_a_point_charge_in_the_film's_calculated_static_permittivity_eV": -0.23, "mean_seconds_for_one_hole_on_16_vCPUs,_with_the_last_two_starting_from_r²SCAN's_orbitals": {"the start in PBEsol": 277, "r²SCAN": 439, "LAK": 559, "HSE06": 2741}, "run_times": ["r²SCAN ground state, with core levels and field gradients, in VASP, 2 runs (162 atoms): 559 to 616 s each on 16 vCPUs (AMD EPYC, Intel Xeon).", "single points with a core hole in r²SCAN, then LAK, then HSE06, in VASP, 3 runs (162 atoms): 3,211 to 4,887 s each on 16 vCPUs (AMD EPYC, Intel Xeon).", "LAK ground state, with core levels and field gradients, in VASP (162 atoms): 901 s on 16 vCPUs (AMD EPYC).", "HSE06 ground state, with core levels and field gradients, in VASP (162 atoms): 2,957 s on 16 vCPUs (AMD EPYC)."]}